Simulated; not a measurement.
{"formula": "AgNiAuF6", "space_group": "P-31c", "property": "phonon spectrum", "method": {"name": "harmonic phonons by finite displacements in r²SCAN+U", "program": "The DFT code for the forces and phonopy 4.13 for the interpolation, with our own scripts for the force constants and sums", "known_error": "In our tests of r²SCAN on magnetic insulators, mostly with a U, the highest optical frequency at Γ, without any longitudinal shift, was typically 1% from the measured one and at worst 35% (17 crystals), and the entropy, which lacks the spins' part, up to 22% too low (4)."}, "notes": ["The force constants are from frozen waves at 4 distinct wavevectors, on a superlattice that is at least 10 Å across.", "The LO–TO splitting is from Born charges and ε∞ found by perturbation theory with PBEsol+U, on the crystal as relaxed in PBEsol+U, with a U of 2.5 eV on Au and 6.2 eV on Ni, so the longitudinal modes and the highest frequency are less sure than the rest.", "The sums over the modes are given whether or not the crystal survives to each temperature, and leave out anharmonicity, thermal expansion and the spins' part.", "An instability between the calculated wavevectors could be missed, as could a weak one to a uniform strain.", "The Debye temperature is that of a Debye spectrum with the same mean frequency, and can lie far from the usual one, which rests on the sound waves.", "The dispersion's lines are in the reciprocal axes of the conventional cell, and run from Γ up to the wave that doubles the primitive cell. A point with * is interpolated, which is least sure for the lowest branches, and can make a real mode imaginary. At ζ = 0 the longitudinal modes have their shift for that direction.", "The values leave out spin–orbit coupling.", "The remaining notes are on the crystal's structure and ground state.", "r²SCAN+U can choose the wrong magnetic order, or give one to a crystal that really has none."], "caution": "The crystal's structure or ground state is in some doubt; see the notes after the results.", "values": {"has_imaginary_modes": false, "highest_frequency_cm-1": 420, "optical_frequencies_at_gamma_cm-1": [43, 43, 59, 84, 84, 90, 106, 106, 109, 109, 109, 126, 126, 133, 133, 171, 171, 175, 177, 177, 184, 187, 194, 205, 205, 209, 209, 267, 267, 277, 277, 277, 277, 302, 302, 338, 338, 354, 354, 356, 356, 368, 373, 384, 384, 384, 402, 404, 405, 405, 407], "frequencies_at_zone_boundary_cm-1": {"A": [27, 27, 27, 27, 42, 42, 96, 96, 96, 96, 103, 103, 108, 108, 129, 129, 129, 129, 175, 175, 175, 175, 179, 179, 191, 191, 207, 207, 207, 207, 275, 275, 275, 275, 286, 286, 286, 286, 339, 339, 355, 355, 355, 355, 371, 371, 396, 396, 396, 396, 402, 402, 406, 406], "M": [33, 37, 39, 59, 62, 71, 73, 78, 87, 89, 92, 102, 105, 115, 116, 126, 127, 144, 147, 157, 161, 169, 171, 176, 185, 188, 206, 216, 220, 222, 274, 276, 283, 284, 288, 301, 304, 312, 342, 345, 352, 356, 361, 361, 362, 366, 384, 388, 391, 395, 397, 406, 411, 420], "L": [39, 39, 46, 46, 64, 64, 81, 81, 83, 83, 96, 96, 112, 112, 118, 118, 138, 138, 158, 158, 163, 163, 173, 173, 185, 185, 211, 211, 221, 221, 276, 276, 283, 283, 299, 299, 302, 302, 345, 345, 354, 354, 357, 357, 368, 368, 386, 386, 392, 392, 403, 403, 415, 415]}, "dispersion_cm-1": {"(ζ, 0, 0)": {"ζ = 0": [0, 0, 0, 43, 43, 59, 83, 84, 90, 106, 109, 109, 109, 110, 126, 126, 133, 133, 171, 173, 175, 177, 177, 184, 187, 194, 205, 205, 209, 209, 267, 267, 277, 277, 277, 278, 302, 309, 338, 338, 354, 354, 356, 368, 373, 384, 384, 384, 385, 402, 404, 405, 407, 407], "ζ = 1/4*": [23, 33, 39, 45, 55, 66, 84, 87, 87, 89, 97, 98, 105, 116, 124, 124, 130, 139, 161, 164, 164, 174, 179, 183, 184, 189, 205, 211, 213, 215, 275, 277, 278, 281, 288, 291, 295, 299, 339, 343, 354, 356, 356, 367, 371, 375, 385, 392, 393, 396, 397, 404, 406, 413], "ζ = 1/2": [33, 37, 39, 59, 62, 71, 73, 78, 87, 89, 92, 102, 105, 115, 116, 126, 127, 144, 147, 157, 161, 169, 171, 176, 185, 188, 206, 216, 220, 222, 274, 276, 283, 284, 288, 301, 304, 312, 342, 345, 352, 356, 361, 361, 362, 366, 384, 388, 391, 395, 397, 406, 411, 420]}, "(ζ, ζ, 0)": {"ζ = 0": [0, 0, 0, 43, 43, 59, 83, 84, 90, 106, 109, 109, 109, 110, 126, 126, 133, 133, 171, 173, 175, 177, 177, 184, 187, 194, 205, 205, 209, 209, 267, 267, 277, 277, 277, 278, 302, 309, 338, 338, 354, 354, 356, 368, 373, 384, 384, 384, 385, 402, 404, 405, 407, 407], "ζ = 1/3*": [45, 45, 63, 63, 66, 66, 67, 67, 82, 82, 88, 93, 112, 116, 116, 125, 129, 129, 154, 154, 168, 173, 173, 179, 181, 181, 209, 209, 217, 224, 268, 270, 282, 282, 303, 303, 319, 320, 343, 343, 349, 352, 356, 356, 371, 371, 372, 372, 396, 396, 406, 409, 415, 415], "ζ = 1/2": [33, 37, 39, 59, 62, 71, 73, 78, 87, 89, 92, 102, 105, 115, 116, 126, 127, 144, 147, 157, 161, 169, 171, 176, 185, 188, 206, 216, 220, 222, 274, 276, 283, 284, 288, 301, 304, 312, 342, 345, 352, 356, 361, 361, 362, 366, 384, 388, 391, 395, 397, 406, 411, 420]}, "(0, 0, ζ)": {"ζ = 0": [0, 0, 0, 43, 43, 59, 83, 83, 95, 106, 106, 109, 109, 110, 126, 126, 133, 133, 171, 171, 175, 177, 177, 184, 187, 194, 205, 205, 209, 209, 267, 267, 277, 277, 277, 277, 302, 302, 338, 340, 354, 354, 356, 356, 368, 373, 384, 384, 395, 402, 404, 405, 405, 407], "ζ = 1/4*": [14, 14, 23, 38, 38, 55, 88, 88, 97, 103, 103, 106, 109, 110, 127, 127, 131, 131, 173, 173, 176, 177, 177, 183, 188, 194, 206, 206, 208, 208, 271, 271, 277, 277, 279, 279, 297, 297, 338, 339, 354, 354, 356, 356, 369, 372, 388, 388, 399, 402, 402, 403, 403, 407], "ζ = 1/2": [27, 27, 27, 27, 42, 42, 96, 96, 96, 96, 103, 103, 108, 108, 129, 129, 129, 129, 175, 175, 175, 175, 179, 179, 191, 191, 207, 207, 207, 207, 275, 275, 275, 275, 286, 286, 286, 286, 339, 339, 355, 355, 355, 355, 371, 371, 396, 396, 396, 396, 402, 402, 406, 406]}}, "density_of_states": {"bin_width_cm-1": 25, "percent_of_modes": [1, 6, 5, 10, 7, 5, 8, 7, 7, 0, 3, 9, 4, 4, 11, 8, 7]}, "mean_frequency_cm-1": 225, "mean_frequency_by_element_cm-1": {"Ag": 97, "Ni": 225, "Au": 125, "F": 262}, "debye_temperature_of_the_mean_frequency_K": 431, "widest_gap_cm-1": 42, "branch_groups": [{"branches": 26, "range_cm-1": [0, 194], "kinetic_energy_percent": {"F": 49, "Ag": 23, "Au": 19}}, {"branches": 4, "range_cm-1": [205, 225], "kinetic_energy_percent": {"F": 58, "Ni": 32}}, {"branches": 8, "range_cm-1": [267, 321], "kinetic_energy_percent": {"F": 97}}, {"branches": 16, "range_cm-1": [338, 420], "kinetic_energy_percent": {"F": 83, "Ni": 13}}], "zero_point_energy_meV_per_atom": 41.8, "vibrational_free_energy_meV_per_atom": {"50 K": 41, "100 K": 38, "200 K": 21, "298 K": -5, "600 K": -125, "1000 K": -343}, "vibrational_entropy_J_per_K_mol_atoms": {"50 K": 3.7, "100 K": 9.9, "200 K": 21.1, "298 K": 29.5, "600 K": 45.8, "1000 K": 58.3}, "isochoric_heat_capacity_J_per_K_mol_atoms": {"50 K": 6.0, "100 K": 12.4, "200 K": 19.6, "298 K": 22.2, "600 K": 24.2, "1000 K": 24.7}, "isochoric_specific_heat_at_298_K_J_per_g_K": 0.418, "mean_on_site_force_constant_N_per_m": {"Ag": 71, "Ni": 220, "Au": 320, "F": 91}, "rms_displacement_along_one_axis_at_298_K_Å": {"Ag": 0.116, "Ni": 0.113, "Au": 0.111, "F": 0.144}, "rms_displacement_along_one_axis_at_0_K_Å": {"Ag": 0.044, "Ni": 0.045, "Au": 0.035, "F": 0.069}, "rms_displacement_by_axis_at_298_K_Å": {"Ag": {"c": 0.109, "perpendicular to c": 0.119}, "Ni": {"c": 0.13, "perpendicular to c": 0.103}, "Au": {"c": 0.13, "perpendicular to c": 0.1}, "F": {"c": 0.155, "perpendicular to c": 0.138}}}, "structure": {"cell": {"a": 5.483, "c": 9.838}, "sites": [["Ag", "2b", 0, 0, 0], ["Ni", "2c", "1/3", "2/3", 0.25], ["Au", "2d", "2/3", "1/3", 0.25], ["F", "12i", 0.0188, 0.3633, 0.1394]], "relaxed_in": "r²SCAN+U (U = 2.4 eV on Ni)", "starting_structure": "a calculated one from the Alexandria database"}, "ground_state": {"method": "r²SCAN+U", "program": "dft", "energy_above_hull_meV_per_atom": 162, "magnetic_order": "antiferromagnetic"}, "notes_on_the_results": {"notes": ["The optical frequencies at Γ are without the shift of the longitudinal modes, which takes none above the highest.", "The zone's boundary is listed only where a wave doubles the cell. The softest mode there has 45% of its kinetic energy on Au, 26% on F, 16% on Ag and 13% on Ni, and moves the atoms mostly perpendicular to c.", "The forces are those of its calculated antiferromagnetic order at 0 K.", "The remaining notes are on the crystal's structure and ground state.", "The crystal has moments on Au, which has no U, and in our tests on such compounds the gap in r²SCAN+U was typically a third of HSE06's."]}, "run_times": {"this_property": ["r²SCAN+U single point, 48 runs (spin-polarised): from 44 s (18 atoms, 384 k-points) to 8.3 min (36 atoms, 192 k-points) on 16 vCPUs, summing to 3.6 h.", "PBEsol+U single point, 14 runs (18 atoms, spin-polarised): from 10 s to 36 s (both of those: 32 k-points, light settings) on 4 vCPUs, summing to 6.2 min.", "PBEsol+U search for the lowest filling of the orbitals, 2 runs (18 atoms, 12 k-points, spin-polarised, light settings): 17 to 18 s each on 4 vCPUs (Intel Xeon).", "PBEsol+U relaxation (18 atoms, 75 k-points, spin-polarised, 6 steps): 20 s on 16 vCPUs (AMD EPYC).", "PBEsol+U single point with band energies, 3 runs (18 atoms, 196 k-points, spin-polarised): from 17 s (bands at 25 k-points) to 32 s (bands at 74 k-points) on 16 vCPUs (AMD EPYC), summing to 70 s.", "PBEsol+U DFPT permittivity and Born charges with their ground state (18 atoms, 196 k-points, further k-points of its own for the field's response, spin-polarised): 1.7 min on 16 vCPUs (AMD EPYC).", "phonopy, phonon spectrum and thermal properties from given force constants (18 atoms): 12 s on 4 vCPUs (Intel Xeon).", "phonopy, phonon density of states from given force constants (18 atoms): 5 s on 4 vCPUs (Intel Xeon).", "phonopy, phonon dispersion from given force constants (18 atoms): 2 s on 4 vCPUs (Intel Xeon).", "Together these used 58 vCPU-hours."]}}